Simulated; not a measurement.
{"formula": "La2Pt3Al4Si2", "space_group": "Cmmm", "property": "electric field gradients and quadrupole couplings", "method": {"name": "r²SCAN", "program": "dft", "known_error": "These runs use's own PAW data, which differ from the ground state's."}, "notes": ["The gradients are for atoms at rest. Vzz is the tensor's principal value of largest size. A coupling is the size of eQVzz/h, for the isotope's tabulated quadrupole moment Q (Stone, IAEA, INDC(NDS)-0833, 2021). A site's number counts its element's sites in the structure's order.", "Spin–orbit coupling is left out, which can move the gradients at and beside Pt. In our tests it moved some heavy elements' by next to nothing, and Bi's in Bi₂Se₃ by over half."], "caution": "Some of these results are doubtful; see the notes after them.", "values": {"sites": {"La": {"Vzz_1e21_V_per_m2": 8.01, "asymmetry": 0.3, "isotope": "139La", "quadrupole_coupling_size_MHz": 39.9, "highest_NQR_line_MHz": 8.47}, "Pt1": {"Vzz_1e21_V_per_m2": 10.7, "asymmetry": 0.29, "Vzz_axis": "along b"}, "Pt2": {"Vzz_1e21_V_per_m2": -15.3, "asymmetry": 0.38, "Vzz_axis": "along b (towards a neighbouring Si)"}, "Al1": {"Vzz_1e21_V_per_m2": 0.9, "asymmetry": 0.51, "isotope": "27Al", "quadrupole_coupling_size_MHz": 3.18, "highest_NQR_line_MHz": 0.911}, "Al2": {"Vzz_1e21_V_per_m2": -0.87, "asymmetry": 0.97, "isotope": "27Al", "quadrupole_coupling_size_MHz": 3.08, "highest_NQR_line_MHz": 0.82}, "Si": {"Vzz_1e21_V_per_m2": 3.1, "asymmetry": 0.24}}}, "structure": {"cell": {"a": 4.18, "b": 23.97, "c": 4.28}, "sites": [["La", "4i", 0, 0.1744, 0], ["Pt", "2a", 0, 0, 0], ["Pt", "4j", 0, 0.3785, 0.5], ["Al", "4i", 0, 0.4395, 0], ["Al", "4j", 0, 0.0594, 0.5], ["Si", "4j", 0, 0.277, 0.5]], "relaxed_in": "r²SCAN", "starting_structure": "a calculated one, made by putting other elements into a structure from the Materials Project or the Crystallography Open Database and relaxing it with the learned potential PET-OMat"}, "ground_state": {"method": "r²SCAN", "program": "dft", "energy_above_hull_meV_per_atom": 18, "magnetic_order": "none"}, "notes_on_the_results": {"notes": ["At Pt1, a coarser mesh of k-points changes the gradient by 7%.", "By Löwdin's projections in the DFT code, Pt1's d orbitals hold 9.06 electrons, and dxy + dx²−y² − (dxz + dyz)/2 − dz² is −0.02, with z along the axis of Vzz; Pt2's d orbitals hold 9.03 electrons, and dxy + dx²−y² − (dxz + dyz)/2 − dz² is +0.02, with z along the axis of Vzz. These counts move charge from anions to cations, so they compare only between sites with like neighbours, and to about 0.03 electron. A positive imbalance makes Vzz more positive, but uneven p orbitals, which aren't counted, often outweigh it.", "The gradient at Pt1 and Pt2 is what is left of large parts that cancel.", "At La, Al1, Al2 and Si, a coarser mesh of k-points may change the gradient by up to a quarter, or by 0.04 × 10²¹ V/m² where it is small.", "We haven't compared a gradient at Pt1 and Pt2 with measurement, so the known error doesn't cover it.", "Where the asymmetry is near 1, Vzz's sign and axis say little."]}, "run_times": {"this_property": ["r²SCAN single point with electric field gradients (11 atoms, 880 k-points): 2.3 min on 4 vCPUs (Intel Xeon).", "r²SCAN single point with electric field gradients on a coarser k-mesh as a check (11 atoms, 480 k-points): 59 s on 4 vCPUs (Intel Xeon).", "r²SCAN single point (11 atoms, 480 k-points): 13 s on 16 vCPUs (AMD EPYC).", "Together these used 17 vCPU-minutes."]}}